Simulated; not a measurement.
{"formula": "Cd4Te3S", "space_group": "Pmm2", "property": "spin–orbit splittings at the band edges", "method": {"name": "r²SCAN with spin–orbit coupling", "program": "dft", "known_error": "In our tests on 11 semiconductors with no atom heavier than tellurium, r²SCAN's split-off energies were typically 5% under the measured ones (in Carrier and Wei, arXiv:cond-mat/0403409), while its gaps are usually too narrow, and its spin splittings have had only one test against measurement (Sakano et al., arXiv:1205.3005)."}, "notes": ["The bands, and so the gap, were made self-consistent with spin–orbit coupling, with no atom moved.", "The remaining notes are on the crystal's structure and ground state.", "Without spin–orbit coupling, a narrow gap in r²SCAN+rVV10 of a compound of Sb, Te, Hg or Tl can be too wide as well as too narrow.", "With spin–orbit coupling a gap in r²SCAN+rVV10 is usually too narrow, so it needn't be nearer the real one than the gap without."], "caution": "The crystal's structure or ground state is in some doubt; see the notes after the results.", "structure": {"cell": {"a": 4.493, "b": 9.017, "c": 6.305}, "sites": [["Cd", "1a", 0, 0, 0], ["Cd", "1b", 0, 0.5, 0.0561], ["Cd", "2h", 0.5, 0.2697, 0.4989], ["Te", "1c", 0.5, 0, 0.2673], ["Te", "2g", 0, 0.2628, 0.7653], ["S", "1d", 0.5, 0.5, 0.2623]], "relaxed_in": "r²SCAN+rVV10", "starting_structure": "a calculated one, made by putting other elements into a structure from the Materials Project or the Crystallography Open Database and relaxing it with the learned potential PET-OMat"}, "values": {"r²SCAN_gap_without_the_coupling_eV": 0.97, "r²SCAN_gap_with_the_coupling_eV": 0.8, "valence_top_at": "Γ", "conduction_bottom_at": "Γ", "valence_spin_splitting_meV": 0, "valence_spin_splitting_coefficient_α_eV_Å": 0.11, "conduction_spin_splitting_meV": 0, "conduction_spin_splitting_coefficient_α_eV_Å": 0.05}, "ground_state": {"method": "r²SCAN+rVV10", "program": "dft", "energy_above_hull_meV_per_atom": 21, "magnetic_order": "none"}, "notes_on_the_results": {"notes": ["Without the coupling, the valence edge at Γ has three levels within 225 meV. With it, the second pair of levels there lies 162 meV lower than the first, and the third 768 meV lower. The closest fit to one threefold level has a split-off energy of 669 meV. That doesn't count as a value, since without the coupling another level lies 513 meV lower, and the coupling here may be strong enough to mingle the two.", "Without the coupling, the conduction edge isn't a threefold level that lies clear of the other bands, so it gets no split-off energy.", "Spins at the valence edge: the band's two branches lie within 1 meV of each other. Near Γ they part by 2αk, with a linear coefficient α of 0.11 eV Å along [1 0 0], 0.05 along [0 1 0], and next to nothing at right angles to both. The spins mix Rashba's pattern with Dresselhaus's. Their component along any one axis makes up at most 88% of their squared length, with each direction of k weighted by its splitting squared. By the same measure, Rashba's pattern makes up 18%. But the spin–orbit field that splits the branches keeps less to one axis than the spins do, since they follow it more fully along some axes than along others. The field's share, which is the largest α² over the sum of α² along α's three principal axes, is 82%, and counts as the overall share.", "Spins at the conduction edge: the band's two branches lie within 1 meV of each other. Near Γ they part by 2αk, with a linear coefficient α of 0.05 eV Å across [0 0 1] and next to nothing along it. The spins circle round the point at right angles to k, in Rashba's pattern. Their component along any one axis makes up at most 51% of their squared length, with each direction of k weighted by its splitting squared. By the same measure, Rashba's pattern makes up 100%.", "The remaining notes are on the crystal's structure and ground state.", "Another structure of this formula, one from Alexandria in space group Pmn2_1, lies 7 meV per atom below the crystal."]}, "run_times": {"this_property": ["r²SCAN single point, 2 runs (8 atoms): 12 s (140 k-points) and 21 s (36 k-points) on 4 vCPUs (AMD EPYC).", "r²SCAN single point with band energies, 3 runs (8 atoms, 96 k-points): from 11 s (bands at 4 k-points) to 65 s (bands at 108 k-points) on 4 vCPUs, summing to 2.0 min.", "r²SCAN+SOC single point with band energies (8 atoms, 60 k-points, with a search for the band edges over many further k-points): 45 s on 16 vCPUs (AMD EPYC).", "Together these used 22 vCPU-minutes."]}}